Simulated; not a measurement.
{"formula": "Li3Rh2PuS6", "space_group": "C2/m", "property": "magnetic ground state among collinear orders", "method": {"name": "r²SCAN", "program": "dft", "known_error": "On compounds of Ce, Yb and the actinides in our tests, it told rightly whether a magnet has a net moment or is an antiferromagnet in 29 of 41, and gave moments to 30 of 43 that have no magnetic order."}, "notes": ["The moments are spins alone, and a site's is that within a sphere whose radius is about 0.4 of its atom's shortest bond.", "A label such as S1 counts that element's sites, in the structure's order.", "The values with spin–orbit coupling rest on a further run, with no atom moved and the spins started along c. All the others leave it out. A small change in an actinide's spin doesn't show that the coupling matters little.", "A partly filled 5f shell has several states in r²SCAN, and a calculation can end in one that is up to 0.1 eV per atom above the lowest, with another gap and another ranking of the magnetic orders.", "The moments on plutonium are the spins alone, without the orbital moment, which opposes the spin and is usually as large or larger. The real moments on plutonium, and their order, may be quite different, or they may vanish. With five 5f electrons plutonium's real moment is about 1 μB at most, and with six it is zero, so a larger spin here doesn't mean a larger real moment.", "r²SCAN puts the filled 5f levels of plutonium too high and the empty ones too low, so the real gap may be much wider than r²SCAN's.", "The ground state's two gaps alone don't show whether spin–orbit coupling has inverted the bands.", "With spin–orbit coupling a gap in r²SCAN is usually too narrow, unless the bands are inverted, so it needn't be nearer the real one than the gap without."], "caution": "Some of these results are doubtful; see the notes after them.", "structure": {"cell": {"a": 6.184, "b": 10.701, "c": 6.534, "beta": 108.39}, "sites": [["Li", "2a", 0, 0, 0], ["Li", "4g", 0, 0.3351, 0], ["Rh", "4h", 0, 0.1668, 0.5], ["Pu", "2d", 0, 0.5, 0.5], ["S", "4i", 0.2066, 0, 0.7347], ["S", "8j", 0.237, 0.1866, 0.2688]], "relaxed_in": "r²SCAN", "starting_structure": "a calculated one from the Alexandria database"}, "values": {"magnetic_order": "antiferromagnetic", "kind_of_order_is_decided_in_this_method": true, "net_moment_μB_per_formula_unit": 0.0, "site_moments_μB": {"Pu": [4.55, -4.55], "S1": [0.04, -0.04], "S2": [0.04, -0.04]}, "with_spin_orbit": {"sizes_of_spin_moments_μB": {"Pu": 4.33}}, "without_it_on_the_same_k_points": {"sizes_of_spin_moments_μB": {"Pu": 4.55}}, "list_of_orders": [{"order": "the ground state's order (spins opposed in 2/3 of the Pu–Pu pairs at 6.18 Å, none at 6.53 Å and all at 7.45 Å)", "energy_meV_per_magnetic_atom": -6.9}, {"order": "spins opposed in 2/3 of the Pu–Pu pairs at 6.18 Å, none at 6.53 Å and none at 7.45 Å", "energy_meV_per_magnetic_atom": -6.7}, {"order": "spins opposed in 2/3 of the Pu–Pu pairs at 6.18 Å, all at 6.53 Å and none at 7.45 Å", "energy_meV_per_magnetic_atom": -6.1}, {"order": "spins opposed in 2/3 of the Pu–Pu pairs at 6.18 Å, all at 6.53 Å and all at 7.45 Å", "energy_meV_per_magnetic_atom": -5.8}, {"order": "parallel spins", "energy_meV_per_magnetic_atom": 0}]}, "ground_state": {"method": "r²SCAN", "program": "dft", "energy_above_hull_meV_per_atom": 32}, "notes_on_the_results": {"notes": ["By their coarse meshes of k-points, the list's energies can be several meV off.", "Spins are opposed in 2/3 of the Pu–Pu pairs at 6.18 Å and in none at 6.53 Å. The spins form alternating (110) layers, 5.1 Å apart. With its spins parallel, the net moment is 5.00 μB per formula unit, which counts the spin outside the spheres too.", "This is the lowest state found from six collinear starts. The list's distances and energies, per Pu, are from rougher runs with fewer k-points, on the structure relaxed from parallel spins. With the full k-points, and relaxed only where that promised a gain, this state lies 6.8 meV per Pu below parallel spins. Relaxing this order promised next to no gain, so its structure is the one to which the parallel start relaxed. The list leaves out further states, from −0.8 up."]}}